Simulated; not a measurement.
{"series": "Ni adatoms at steps of Pt", "what_changes": "the step", "about": "These values are gathered from the members' own records, and the series may have further members that aren't given here. A pair of members is compared in the methods that have both. The methods disagree on it if two put it in opposite orders, each by more than any stated margin, and it's otherwise too close to tell if one is within that margin. Signs are counted likewise. A percentage is null where the mean size is within the margin. Agreement between methods doesn't show that they're right.", "quantities": [{"quantity": "barrier for hopping along the step's foot, in eV", "methods_and_checks": ["Plane-wave PAW in the DFT code. Sites and paths were searched on a learned potential that was corrected to each member's first method, and were converged in every semilocal one, while any hybrid's values are single points. The steps lie only four to six rows apart, and wider terraces weren't tried. That, the slab's thinness and its k-mesh can each move a small value by a large part of itself. A barrier for hopping is the highest saddle on the lowest route that was found from the adatom's lowest site to a copy of it, less that site's energy. Against 5 measured barriers along steps, r²SCAN+rVV10's median error is 35% (0.27 eV), and against 10 measured Ehrlich–Schwoebel barriers it is 0.15 eV (120% of their mean size), with 0.68 eV the worst. PBEsol's are 39% and 136%, and RPBE's 30% and 98%. Always guessing the median measured value would err by 18% and 0.05 eV (44%), so both miss our marks. It was noticed afterwards that one measured descent probably counts from a trap at the step's brink. Counted so, r²SCAN+rVV10's median error falls to 0.10 eV (85%), which still misses. Real steps have kinks, at which descent can be easier."], "members": [{"member": "a B step (with a triangular microfacet) of Pt(111)", "note": "Its own record lists a doubt.", "PBEsol": 0.388, "r²SCAN+rVV10": 0.343, "RPBE": 0.286}, {"member": "a close-packed step of Pt(100)", "note": "Its own record lists a doubt.", "r²SCAN+rVV10": 0.656, "PBEsol": 0.757, "RPBE": 0.623}, {"member": "an A step (with a square microfacet) of Pt(111)", "note": "Its own record lists a doubt.", "PBEsol": 0.812, "r²SCAN+rVV10": 0.675, "RPBE": 0.664}], "agreement": {"margin": 0.02, "all methods": {"on_each_member's_sign": {"agree": 3, "disagree": 0}, "on_each_pair's_order": {"agree": 2, "disagree": 0, "too_close_to_tell": 1}}, "r²SCAN+rVV10 against PBEsol": {"on_each_member's_sign": {"agree": 3, "disagree": 0}, "on_each_pair's_order": {"agree": 2, "disagree": 0, "too_close_to_tell": 1}, "mean_difference": -0.0943, "mean_absolute_difference_as_percent_of_the_mean_size": 14.5, "mean_absolute_difference_in_changes_between_members_as_percent_of_their_mean_size": 21.7}, "RPBE against PBEsol": {"on_each_member's_sign": {"agree": 3, "disagree": 0}, "on_each_pair's_order": {"agree": 3, "disagree": 0}, "mean_difference": -0.128, "mean_absolute_difference_as_percent_of_the_mean_size": 19.6, "mean_absolute_difference_in_changes_between_members_as_percent_of_their_mean_size": 10.8}}}, {"quantity": "Ehrlich–Schwoebel barrier, by a hop, in eV", "methods_and_checks": ["Plane-wave PAW in the DFT code. Sites and paths were searched on a learned potential that was corrected to each member's first method, and were converged in every semilocal one, while any hybrid's values are single points. The steps lie only four to six rows apart, and wider terraces weren't tried. That, the slab's thinness and its k-mesh can each move a small value by a large part of itself. An Ehrlich–Schwoebel barrier is the descent's saddle less that of the terrace's hop. Against 5 measured barriers along steps, r²SCAN+rVV10's median error is 35% (0.27 eV), and against 10 measured Ehrlich–Schwoebel barriers it is 0.15 eV (120% of their mean size), with 0.68 eV the worst. PBEsol's are 39% and 136%, and RPBE's 30% and 98%. Always guessing the median measured value would err by 18% and 0.05 eV (44%), so both miss our marks. It was noticed afterwards that one measured descent probably counts from a trap at the step's brink. Counted so, r²SCAN+rVV10's median error falls to 0.10 eV (85%), which still misses. Real steps have kinks, at which descent can be easier."], "members": [{"member": "a B step (with a triangular microfacet) of Pt(111)", "note": "Its own record lists a doubt.", "PBEsol": 0.308, "r²SCAN+rVV10": 0.431, "RPBE": 0.286}, {"member": "a close-packed step of Pt(100)", "note": "Its own record lists a doubt.", "r²SCAN+rVV10": 0.173, "PBEsol": 0.139, "RPBE": 0.071}, {"member": "an A step (with a square microfacet) of Pt(111)", "note": "Its own record lists a doubt.", "PBEsol": 0.132, "r²SCAN+rVV10": 0.247, "RPBE": 0.114}], "agreement": {"margin": 0.02, "all methods": {"on_each_member's_sign": {"agree": 3, "disagree": 0}, "on_each_pair's_order": {"agree": 2, "disagree": 0, "too_close_to_tell": 1}}, "r²SCAN+rVV10 against PBEsol": {"on_each_member's_sign": {"agree": 3, "disagree": 0}, "on_each_pair's_order": {"agree": 2, "disagree": 0, "too_close_to_tell": 1}, "mean_difference": 0.0907, "mean_absolute_difference_as_percent_of_the_mean_size": 47.0, "mean_absolute_difference_in_changes_between_members_as_percent_of_their_mean_size": 50.6}, "RPBE against PBEsol": {"on_each_member's_sign": {"agree": 3, "disagree": 0}, "on_each_pair's_order": {"agree": 2, "disagree": 0, "too_close_to_tell": 1}, "mean_difference": -0.036, "mean_absolute_difference_as_percent_of_the_mean_size": 18.7, "mean_absolute_difference_in_changes_between_members_as_percent_of_their_mean_size": 28.4}}}, {"quantity": "Ehrlich–Schwoebel barrier, by exchange, in eV", "methods_and_checks": ["Plane-wave PAW in the DFT code. Sites and paths were searched on a learned potential that was corrected to each member's first method, and were converged in every semilocal one, while any hybrid's values are single points. The steps lie only four to six rows apart, and wider terraces weren't tried. That, the slab's thinness and its k-mesh can each move a small value by a large part of itself. An Ehrlich–Schwoebel barrier is the descent's saddle less that of the terrace's hop. Against 5 measured barriers along steps, r²SCAN+rVV10's median error is 35% (0.27 eV), and against 10 measured Ehrlich–Schwoebel barriers it is 0.15 eV (120% of their mean size), with 0.68 eV the worst. PBEsol's are 39% and 136%, and RPBE's 30% and 98%. Always guessing the median measured value would err by 18% and 0.05 eV (44%), so both miss our marks. It was noticed afterwards that one measured descent probably counts from a trap at the step's brink. Counted so, r²SCAN+rVV10's median error falls to 0.10 eV (85%), which still misses. Real steps have kinks, at which descent can be easier."], "members": [{"member": "a B step (with a triangular microfacet) of Pt(111)", "note": "Its own record lists a doubt.", "PBEsol": 0.386, "r²SCAN+rVV10": 0.4, "RPBE": 0.406}, {"member": "a close-packed step of Pt(100)", "note": "Its own record lists a doubt.", "r²SCAN+rVV10": 0.016, "PBEsol": 0.037, "RPBE": -0.051}, {"member": "an A step (with a square microfacet) of Pt(111)", "note": "Its own record lists a doubt.", "PBEsol": 0.096, "r²SCAN+rVV10": 0.212, "RPBE": 0.086}], "agreement": {"margin": 0.02, "all methods": {"on_each_member's_sign": {"agree": 2, "disagree": 1}, "on_each_pair's_order": {"agree": 3, "disagree": 0}}, "r²SCAN+rVV10 against PBEsol": {"on_each_member's_sign": {"agree": 2, "disagree": 0, "too_close_to_tell": 1}, "on_each_pair's_order": {"agree": 3, "disagree": 0}, "mean_difference": 0.0363, "mean_absolute_difference_as_percent_of_the_mean_size": 29.1, "mean_absolute_difference_in_changes_between_members_as_percent_of_their_mean_size": 39.3}, "RPBE against PBEsol": {"on_each_member's_sign": {"agree": 2, "disagree": 1}, "on_each_pair's_order": {"agree": 3, "disagree": 0}, "mean_difference": -0.026, "mean_absolute_difference_as_percent_of_the_mean_size": 22.7, "mean_absolute_difference_in_changes_between_members_as_percent_of_their_mean_size": 30.9}}}, {"quantity": "energy at the step's foot, from the terrace, in eV", "methods_and_checks": ["Plane-wave PAW in the DFT code. Sites and paths were searched on a learned potential that was corrected to each member's first method, and were converged in every semilocal one, while any hybrid's values are single points. The steps lie only four to six rows apart, and wider terraces weren't tried. That, the slab's thinness and its k-mesh can each move a small value by a large part of itself. It is negative where the step's foot binds the adatom more strongly than the terrace does. It wasn't checked against measurements."], "members": [{"member": "a B step (with a triangular microfacet) of Pt(111)", "note": "Its own record lists a doubt.", "PBEsol": -0.724, "r²SCAN+rVV10": -0.628, "RPBE": -0.476}, {"member": "a close-packed step of Pt(100)", "note": "Its own record lists a doubt.", "r²SCAN+rVV10": -0.219, "PBEsol": -0.172, "RPBE": -0.115}, {"member": "an A step (with a square microfacet) of Pt(111)", "note": "Its own record lists a doubt.", "PBEsol": -0.962, "r²SCAN+rVV10": -0.881, "RPBE": -0.724}], "agreement": {"margin": 0.02, "all methods": {"on_each_member's_sign": {"agree": 3, "disagree": 0}, "on_each_pair's_order": {"agree": 3, "disagree": 0}}, "r²SCAN+rVV10 against PBEsol": {"on_each_member's_sign": {"agree": 3, "disagree": 0}, "on_each_pair's_order": {"agree": 3, "disagree": 0}, "mean_difference": 0.0433, "mean_absolute_difference_as_percent_of_the_mean_size": 12.1, "mean_absolute_difference_in_changes_between_members_as_percent_of_their_mean_size": 18.1}, "RPBE against PBEsol": {"on_each_member's_sign": {"agree": 3, "disagree": 0}, "on_each_pair's_order": {"agree": 3, "disagree": 0}, "mean_difference": 0.181, "mean_absolute_difference_as_percent_of_the_mean_size": 29.2, "mean_absolute_difference_in_changes_between_members_as_percent_of_their_mean_size": 24.2}}}, {"quantity": "adsorption energy at the step's foot, in eV", "methods_and_checks": ["Plane-wave PAW in the DFT code. Sites and paths were searched on a learned potential that was corrected to each member's first method, and were converged in every semilocal one, while any hybrid's values are single points. The steps lie only four to six rows apart, and wider terraces weren't tried. That, the slab's thinness and its k-mesh can each move a small value by a large part of itself. An adsorption energy is from the clean slab and the free atom, and is negative where the atom binds. Against 26 measured adsorption energies of metal atoms, nearly all on metals, r²SCAN+rVV10's median error is 26% (0.53 eV; always guessing the measured median gives 15%), and it binds too strongly in 21. That misses our mark of 10%."], "members": [{"member": "a B step (with a triangular microfacet) of Pt(111)", "note": "Its own record lists a doubt.", "PBEsol": -5.02, "r²SCAN+rVV10": -4.723, "RPBE": -3.769}, {"member": "a close-packed step of Pt(100)", "note": "Its own record lists a doubt.", "r²SCAN+rVV10": -4.971, "PBEsol": -5.272, "RPBE": -4.032}, {"member": "an A step (with a square microfacet) of Pt(111)", "note": "Its own record lists a doubt.", "PBEsol": -5.257, "r²SCAN+rVV10": -4.953, "RPBE": -4.018}], "agreement": {"margin": 0.02, "all methods": {"on_each_member's_sign": {"agree": 3, "disagree": 0}, "on_each_pair's_order": {"agree": 2, "disagree": 0, "too_close_to_tell": 1}}, "r²SCAN+rVV10 against PBEsol": {"on_each_member's_sign": {"agree": 3, "disagree": 0}, "on_each_pair's_order": {"agree": 2, "disagree": 0, "too_close_to_tell": 1}, "mean_difference": 0.301, "mean_absolute_difference_as_percent_of_the_mean_size": 5.8, "mean_absolute_difference_in_changes_between_members_as_percent_of_their_mean_size": 2.8}, "RPBE against PBEsol": {"on_each_member's_sign": {"agree": 3, "disagree": 0}, "on_each_pair's_order": {"agree": 2, "disagree": 0, "too_close_to_tell": 1}, "mean_difference": 1.24, "mean_absolute_difference_as_percent_of_the_mean_size": 24.0, "mean_absolute_difference_in_changes_between_members_as_percent_of_their_mean_size": 4.8}}}]}